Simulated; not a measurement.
{"formula": "BaMg3TiN4", "space_group": "Cm", "property": "point defect", "of": {"defect": "K on Ba's site"}, "method": {"name": "r²SCAN supercell at one k-point, searched from several starting structures in PBEsol, relaxed in VASP, given its energies by single points in our DFT code, corrected for its size, and set against HSE06's band edges", "program": "VASP 6.6.1 for the supercells' structures, with our DFT code for their energies, our DFT code for the band edges and the permittivity, and pydefect 0.10.1 for the correction", "known_error": "Twenty-four acceptors' levels were 0.26 eV from measured ones on average, and mostly too deep, and localised holes were up to 0.8 eV too deep; formation energies were 0.5 eV off for Schottky and Frenkel pairs, nearly all in halides, and a like calculation of neutral oxygen vacancies was 0.8 eV off. All those tests but the oxygen vacancies' had VASP's energies for the supercells, and not our DFT code's. The cells weren't relaxed again in our DFT code, which would usually change the energies only slightly. A capture's relaxation and emission peak are more sensitive to that."}, "notes": ["Charges from +1 to −1 were calculated, in a supercell of 72 atoms whose images lie 11.0 Å apart. There, at one mean-value k-point, away from Γ, VASP relaxed eight defect structures with PBEsol, and then, with r²SCAN, the best at each charge that the defect held. A relaxation stops, often at its first step in the second functional, once it is predicted to gain under 4 meV more in the first or 8 meV in the second, and that gain is counted. One that runs out of steps may have up to 50 meV left. The size correction (after Kumagai and Oba) uses a static permittivity of 14.8 to 17.2 by axis.", "The remaining notes are on the crystal's structure and ground state.", "The gap in r²SCAN is typically 20 to 30% too narrow, by our tests."], "caution": "Some of these results are doubtful; see the notes after them.", "values": {"host_band_gap_eV": 3.33, "stable_charges": [0, -1], "further_charges_may_be_stable": true, "transition_levels": [{"charges": "0/-1", "above_valence_band_eV": 0.6, "below_conduction_band_eV": 2.73, "kind": "hole localised at the defect"}], "formation_energy_with_fermi_level_at_valence_band_top_eV": {"0": 1.94, "-1": 2.54}, "formation_energy_with_fermi_level_in_mid_gap_eV": 0.88, "growth_for_these_energies": {"favours_the_defect": "most", "chemical_potentials_from_elements_at_0_K_eV": {"K": 0.0, "Ba": -0.79}, "in_equilibrium_with": ["elemental K", "N₂ gas at 1000 K and 1 bar", "solid Mg₃N₂ from the Materials Project", "solid MgTiN₂ from the Materials Project"]}, "unpaired_electrons": {"0": 1, "-1": 0}, "capture_of_a_carrier": {"charge_before": 0, "captures": "electron", "zero_phonon_line_eV": 2.73, "relaxation_energy_eV": 0.49, "mean_phonon_energy_meV": 57, "huang_rhys_factor": 8.6, "classical_barrier_to_nonradiative_capture_eV": 2.58, "emission_peak_if_radiative_eV": 2.24, "emission_width_at_300_K_eV": 0.44}}, "structure": {"cell": {"a": 11.807, "b": 3.516, "c": 8.434, "beta": 134.28}, "sites": [["Ba", "2a", 0, 0, 0], ["Mg", "2a", 0.1848, 0, 0.5553], ["Mg", "2a", 0.3748, 0, 0.1948], ["Mg", "2a", 0.651, 0, 0.8303], ["Ti", "2a", 0.8204, 0, 0.4572], ["N", "2a", 0.2541, 0, 0.8546], ["N", "2a", 0.4044, 0, 0.6183], ["N", "2a", 0.62, 0, 0.3696], ["N", "2a", 0.7781, 0, 0.1967]], "relaxed_in": "r²SCAN", "starting_structure": "a calculated one, made by putting other elements into a structure from the Materials Project or the Crystallography Open Database and relaxing it with the learned potential PET-OMat"}, "ground_state": {"method": "r²SCAN", "program": "our DFT code", "energy_above_hull_meV_per_atom": 0, "magnetic_order": "none"}, "notes_on_the_results": {"notes": ["Aligned by the mean electrostatic potential, HSE06's valence-band top lies 0.51 eV below r²SCAN's, and its conduction-band bottom 0.21 eV above r²SCAN's, whose gap is 2.61 eV with the supercell's settings. Unless it is said below, a deep level stays put while those edges move, so its depth changes by that edge's shift.", "The formation energies and levels are from single points in our DFT code with r²SCAN, at the same k-point, on the structures that VASP relaxed: the perfect cell's and the defect's at charges of 0 and −1, and also as the trapped hole distorts it. The elements' energies are our DFT code's too, as the chemical potentials are. The structures, the spins, the orbitals that decide which states count and the relaxation that follows a capture are VASP's. So are r²SCAN's own gap and band edges above, and the energy by which the perfect crystal traps a carrier, which therefore compares only roughly with the energies here.", "At the level (0/−1) the hole is localised on a single N (one with 1 Ba, 1 K and 4 Mg neighbours). Its energy is taken from the orbital that it empties, in the distorted cell with that orbital filled, since r²SCAN would spread it out, and moves with the valence-band top from r²SCAN to HSE06. It isn't known whether the defect can turn positive, since no starting structure put a second hole into the first one's distortion.", "At a charge of −1, it has 8 N at 2.95 to 3.12 Å, 9 Mg at 3.30 to 3.51 Å, 3 Ti at 3.42 Å and 2 Ba at 3.43 Å, where Ba had 8 N at 2.84 to 3.11 Å, 9 Mg at 3.29 to 3.53 Å, 3 Ti at 3.45 Å and 2 Ba at 3.52 Å. At a charge of 0 the defect has the localised hole. 61% of its orbital is on one N. The N's 4 bonds to Mg, of 2.02 to 2.12 Å, lengthen by between 0.04 and 0.09 Å, its bond to Ba, of 2.82 Å, lengthens by 0.12 Å, and its bond to K, of 2.95 Å, lengthens by 0.05 Å.", "At a charge of 0 the defect can capture an electron from the conduction-band bottom, which frees 2.73 eV. The atoms then move, by 1.6 amu^½ Å in mass-weighted distance, and give 0.49 eV to phonons, so the emission peaks at 2.24 eV. Of that relaxation, 0.19 eV is the correction for the cell's size, mostly for the ions' polarisation beyond it. The motion and its forces are only those within the cell. By the forces that set off that motion, the phonons' mean energy is 57 meV, and so the Huang–Rhys factor is 8.6. That makes the band 0.39 eV wide at half its height in the cold, and 0.44 eV at 300 K. The two states' parabolas cross 2.6 eV up, which is the classical barrier to capture without light. Any error in HSE06's gap passes into these energies. Stiff modes rule the phonons' mean energy, so the Huang–Rhys factor is a lower bound. In our tests in GaN, this method's emission peaks were 0.15 to 0.9 eV too low.", "By this method a hole also traps itself in the perfect crystal, by 0.18 eV, so no more than the rest of its depth binds it to the defect.", "N₂ is taken as no richer than at 1000 K and 1 bar, and all else is at 0 K. With the Fermi level less than 0.79 eV below the conduction-band bottom its energy is below zero, so it would form until it had pushed the Fermi level back.", "Only the nearest neighbours are listed, so longer bonds may be left out. HSE06 often makes so wide a gap too narrow, by a few tenths of an eV or, in the widest, by over 2 eV, so levels may lie further from one edge or both than is given, and one just inside the true gap may be missed. The edges' error also passes into the formation energies of charged states, and of those with a shallow or localised carrier."]}, "run_times": {"this_property": ["Our DFT code, r²SCAN single point (9 atoms, 81 k-points): 16 s on 4 vCPUs (Intel Xeon).", "Our DFT code, HSE06 single point with band energies (9 atoms, 81 k-points, bands at 8 k-points): 83 s on 16 vCPUs (AMD EPYC).", "Our DFT code, r²SCAN single point with band energies (9 atoms, 192 k-points, bands at 4 k-points): 18 s on 4 vCPUs (Intel Xeon).", "Our DFT code, r²SCAN DFPT Γ-point phonons, permittivity and Born charges with their ground state (9 atoms, 144 k-points, further k-points of its own for the field's response): 22 s on 16 vCPUs (AMD EPYC).", "pydefect, finite-size charge corrections, 14 runs: 2 to 4 s each on 4 vCPUs, summing to 39 s.", "Our DFT code, r²SCAN single point, 4 runs (72 atoms, 1 k-point): from 43 s (charged cell) to 2.0 min (spin-polarised) on 4 vCPUs (Intel Xeon), summing to 4.6 min.", "Our DFT code, r²SCAN single point with band energies (9 atoms, 192 k-points, bands at 18 k-points): 17 s on 4 vCPUs (Intel Xeon).", "Its runs, timed or not, include those on the perfect crystal, and any on an element, but not those behind its hull of competing phases."]}}